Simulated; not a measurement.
{"property": "hyperfine couplings of a paramagnetic defect, as ESR and ENDOR would see them", "host": "germanium", "formula": "Ge", "defect": "a vacancy of Ge next to a vacancy of Ge", "symbol": "v_Ge–v_Ge", "charge": -2, "spin_S": "1", "method": "Every coupling is calculated by DFT, and not measured, in the plane-wave PAW program VASP 6.6.1 (a patched build), with the tensors as in Szász, Hornos, Marsman and Gali (Phys. Rev. B 88, 075202). Each is under its method's name: the screened hybrid HSE06; DD-PBE0, an unscreened hybrid with a share of 1/ε∞ = 0.065 of exact exchange (with ε∞ from HSE06 in our DFT code); the meta-GGA r²SCAN; or the GGA PBEsol. With less exact exchange a trapped carrier tends to spread further. The cell has 216 sites, on the measured lattice (at 298 K, doi:10.1107/S0021889875010965), with one mean-value k-point, a cutoff of 280 eV and the PAW files Ge_GW. The starting structure and the spin came from an earlier search over sites, shapes and spins, in r²SCAN and HSE06 in our DFT code. HSE06 relaxed it at that spin, aiming at forces under 0.05 eV/Å. Each method was then made self-consistent at that one structure and spin, from HSE06's orbitals. To show the one k-point's error, which is probably smaller in the hybrids, PBEsol was also run on a 2×2×2 Monkhorst–Pack mesh. It leaves out the frozen core's polarisation at Ge. No quadrupole coupling is given for Ge, as the field gradient there depends too much on the PAW file or on spin–orbit coupling. No zero-field splitting is given, since this method can't give one for spins on heavier atoms or on separate anions. The calculation is scalar-relativistic, with no spin–orbit coupling, and so has no g shift and no orbital term. It has no vibrations either. Nuclear spins, moments and abundances are from EasySpin's table, after Stone (IAEA INDC(NDS)-0658 and 0650).", "lab_check": "For nuclei other than transition-metal guests' own, the method passed its check against 73 measured couplings of 45 centres: HSE06's median error in a coupling's size was 7%, with 65 within 30%. DD-PBE0's was 7%, r²SCAN's 10% and PBEsol's 19%. HSE06's median error in 16 measured quadrupole couplings' sizes was 8%, and 58 of 71 centres had the point group of their source's model. Signs weren't checked, and many of the measured values were read from abstracts or from others' tables. Another 8 measured centres have no finished calculation.", "known_error": "In tests in HSE06 on a few centres, the largest coupling of the atom with the most spin changed by up to 7% in a cell twice as large (5 centres, in SiC, AlN, Si₃N₄ and HfO₂), by up to 3% with a higher cutoff and finer grids (9 centres), and by under 1% when relaxed further (10). In the first two of those tests, weaker couplings changed by up to 11% and 6%. All of those were at the Γ point. For five more centres in smaller cells of InGaZnO₄, In₂O₃ and ZnO, three of them at a mean-value point, the higher cutoff and finer grids changed none by over 4%. In narrower gaps the spin reaches further, and the errors are larger: for Se⁺ in Si, in PBEsol, 512 sites on a mesh changed the nearest Si's coupling by about 20%, and a weaker one by over a factor of two. Each PAW file was tested on a few small radicals or free ions, against all-electron X2C in PySCF in the same functional, with the coupling's operator by our own code. Each isotope below has VASP's error in a for the worst test with s-like spin, and for the worst with pure p or d spin, whose a comes from polarisation alone, where there was such a test. Those errors are percentages of the all-electron HSE06 value, and a positive one lies on the side away from zero. With p or d spin, much of r²SCAN's and PBEsol's difference from HSE06 in a is this error in the core's treatment, so b and the atoms' spins compare the functionals more fairly. The field gradients weren't tested in that way. Quadrupole couplings of B, Zn, Ga, Ge and In may be somewhat off. Searching 61 defects again, with three times the random moves, found a lower state at 7 of their 183 stable charges (4%).", "definitions": "Couplings are for H = S·A·I, with the state's whole spin S, and include the sign of the isotope's magnetic moment. The isotropic part a is the contact term. The axial part b is half of the dipolar principal value of largest size, so an axial tensor has a + 2b along its axis and a − b across it. At g = 2, 28.0 MHz splits a line by 1 mT. Vzz is the electric field gradient's principal value of largest size, and η is |Vxx − Vyy|/|Vzz|. In the methods other than HSE06, b and Vzz are from the principal values whose axes lie nearest to HSE06's. An atom's spin is the net spin, in electrons, of all the space that is nearer to it than to any other atom, so a vacancy's is shared among its neighbours. The parts by angular momentum are those within its PAW sphere, which misses much of a diffuse orbital and can take in some of a neighbour's. Places are in Å from the defect's middle. They and the axes are in the Cartesian frame of the primitive cell below. A small v is a vacancy.", "notes": ["Another state, with S = 0, was relaxed too, and in HSE06 lies 0.04 eV above this one, which is too close to tell which is the ground state.", "In HSE06 14% of the net spin lies on the half of the cell's atoms that are furthest from the defect and from its main spins, so its couplings probably depend on the cell's size.", "In PBEsol on the mesh a level is partly filled, or a filled one lies above an empty one, so there the state isn't a gapped ground state at this spin."], "structure_in_HSE06": {"in_words": "A 4-fold site of Ge is empty. A 4-fold site of Ge is empty. The two empty sites are 2.45 Å apart.", "atoms_as_element_x_y_z_spin": ["Ge -1.88 -0.45 1.87 0.11", "Ge 1.89 0.45 -1.87 0.11", "Ge -1.88 1.99 -0.43 0.15", "Ge 1.88 -1.99 0.43 0.15", "Ge 0.44 2.01 1.88 0.15", "Ge -0.44 -2.01 -1.88 0.15"]}, "spin_on_all_atoms_by_element": {"HSE06": {"Ge": 2.0}, "DD-PBE0": {"Ge": 2.0}, "r²SCAN": {"Ge": 2.0}, "PBEsol": {"Ge": 2.0}, "PBEsol on the mesh": {"Ge": 2.0}}, "isotopes": {"⁷³Ge": {"I": "9/2", "γ/2π_MHz/T": -1.49, "Q_barn": -0.19, "natural_abundance_percent": 7.73, "tests_on_radicals": {"with s-like spin": {"all_electron_a_in_HSE06_MHz": -209, "VASP's_error_percent": {"HSE06": 1, "r²SCAN": -2, "PBEsol": 1}}, "with pure p spin": {"all_electron_a_in_HSE06_MHz": -60.2, "VASP's_error_percent": {"HSE06": -3, "r²SCAN": -14, "PBEsol": 0}}, "VASP's_error_in_b_in_HSE06_percent": 1}}}, "about_the_shells": "No symmetry was imposed on the runs. The approximate point group has those of the crystal's operations that keep the nearby atoms within 0.07 Å (0.2 Å in a flexible network, if its bonds match), and the main spins and their couplings within 15%, in HSE06 or on a mesh if one was run. Spins and tensors are averaged over it, since the supercell and its k-point often have less symmetry than the defect. Where they split like nuclei by more than that, the group found is too low. A shell is the nuclei of one element that lie about as far from the defect's middle and whose principal values match within about 5% of the largest, by symmetry or by chance. Its values are their mean, and its place, neighbours and axis are those of one of them. Only the defect's own atoms, those with the most spin and the most strongly coupled are given, and none that lies nearly as close to the defect's image in the next cell. The values are for one frozen structure, whose spin can be gathered on fewer atoms than ESR finds. A real centre that hops or tunnels between like distortions shows their average, and one on another of the host's sites may differ.", "approximate_point_group": "C2h", "shells": [{"nucleus": "⁷³Ge", "count": 2, "place_Å": "1.89 0.45 -1.87", "from_the_nearest_atom_with_the_most_spin_Å": 3.35, "neighbours": "3 Ge at 2.49 to 2.51 Å", "spin_on_each_atom": {"HSE06": 0.107, "DD-PBE0": 0.074, "r²SCAN": 0.088, "PBEsol": 0.051, "PBEsol on the mesh": 0.074}, "spin_in_its_sphere_in_HSE06": {"s": 0.034, "p": 0.035, "d": 0.001}, "isotropic_a_MHz": {"HSE06": -63.8, "DD-PBE0": -44.1, "r²SCAN": -54.5, "PBEsol": -28.9, "PBEsol on the mesh": -33.2}, "axial_b_MHz": {"HSE06": -2.0, "DD-PBE0": -1.24, "r²SCAN": -1.64, "PBEsol": -0.75, "PBEsol on the mesh": -1.24}, "principal_values_in_HSE06_MHz": [-67.8, -61.9, -61.6], "axis_of_b_in_HSE06": "0.51 0.69 -0.51"}, {"nucleus": "⁷³Ge", "count": 4, "role": "the one with the most spin in HSE06", "place_Å": "0.44 2.01 1.88", "neighbours": "3 Ge at 2.48 to 2.52 Å", "spin_on_each_atom": {"HSE06": 0.152, "DD-PBE0": 0.123, "r²SCAN": 0.141, "PBEsol": 0.099, "PBEsol on the mesh": 0.096}, "spin_in_its_sphere_in_HSE06": {"s": 0.034, "p": 0.058, "d": 0.001}, "isotropic_a_MHz": {"HSE06": -61.4, "DD-PBE0": -46.8, "r²SCAN": -56.0, "PBEsol": -37.4, "PBEsol on the mesh": -39.7}, "axial_b_MHz": {"HSE06": -3.13, "DD-PBE0": -2.4, "r²SCAN": -2.97, "PBEsol": -1.8, "PBEsol on the mesh": -1.69}, "principal_values_in_HSE06_MHz": [-67.7, -58.5, -58.0], "axis_of_b_in_HSE06": "0.55 0.63 0.55"}, {"nucleus": "⁷³Ge", "count": 4, "place_Å": "-1.99 -0.72 -3.40", "from_the_nearest_atom_with_the_most_spin_Å": 2.52, "neighbours": "4 Ge at 2.45 to 2.52 Å", "spin_on_each_atom": {"HSE06": 0.042, "DD-PBE0": 0.039, "r²SCAN": 0.041, "PBEsol": 0.035, "PBEsol on the mesh": 0.031}, "spin_in_its_sphere_in_HSE06": {"s": 0.004, "p": 0.017, "d": 0.001}, "isotropic_a_MHz": {"HSE06": -6.41, "DD-PBE0": -5.09, "r²SCAN": -6.43, "PBEsol": -4.41, "PBEsol on the mesh": -5.17}, "axial_b_MHz": {"HSE06": -1.01, "DD-PBE0": -0.91, "r²SCAN": -1.01, "PBEsol": -0.78, "PBEsol on the mesh": -0.64}, "principal_values_in_HSE06_MHz": [-8.42, -5.49, -5.32], "axis_of_b_in_HSE06": "0.64 -0.62 0.45"}, {"nucleus": "⁷³Ge", "count": 4, "place_Å": "-3.45 -2.06 0.76", "from_the_nearest_atom_with_the_most_spin_Å": 4.0, "neighbours": "4 Ge at 2.45 to 2.51 Å", "spin_on_each_atom": {"HSE06": 0.028, "DD-PBE0": 0.026, "r²SCAN": 0.027, "PBEsol": 0.023, "PBEsol on the mesh": 0.023}, "spin_in_its_sphere_in_HSE06": {"s": 0.004, "p": 0.011, "d": 0.001}, "isotropic_a_MHz": {"HSE06": -5.96, "DD-PBE0": -4.95, "r²SCAN": -5.9, "PBEsol": -4.08, "PBEsol on the mesh": -4.23}, "axial_b_MHz": {"HSE06": -0.68, "DD-PBE0": -0.6, "r²SCAN": -0.67, "PBEsol": -0.51, "PBEsol on the mesh": -0.48}, "principal_values_in_HSE06_MHz": [-7.32, -5.35, -5.2], "axis_of_b_in_HSE06": "0.58 0.58 0.58"}, {"nucleus": "⁷³Ge", "count": 4, "place_Å": "2.10 3.50 -4.91", "from_the_nearest_atom_with_the_most_spin_Å": 6.19, "neighbours": "4 Ge at 2.45 to 2.46 Å", "spin_on_each_atom": {"HSE06": 0.018, "DD-PBE0": 0.013, "r²SCAN": 0.016, "PBEsol": 0.01, "PBEsol on the mesh": 0.015}, "spin_in_its_sphere_in_HSE06": {"s": 0.003, "p": 0.009}, "isotropic_a_MHz": {"HSE06": -5.69, "DD-PBE0": -4.2, "r²SCAN": -5.16, "PBEsol": -2.74, "PBEsol on the mesh": -2.38}, "axial_b_MHz": {"HSE06": -0.49, "DD-PBE0": -0.31, "r²SCAN": -0.41, "PBEsol": -0.16, "PBEsol on the mesh": -0.38}, "principal_values_in_HSE06_MHz": [-6.67, -5.25, -5.14], "axis_of_b_in_HSE06": "0.61 0.60 -0.52"}, {"nucleus": "⁷³Ge", "count": 2, "place_Å": "-4.92 -0.69 4.92", "from_the_nearest_atom_with_the_most_spin_Å": 6.71, "neighbours": "4 Ge at 2.45 to 2.46 Å", "spin_on_each_atom": {"HSE06": 0.013, "DD-PBE0": 0.012, "r²SCAN": 0.013, "PBEsol": 0.011, "PBEsol on the mesh": 0.014}, "spin_in_its_sphere_in_HSE06": {"s": 0.003, "p": 0.005}, "isotropic_a_MHz": {"PBEsol": -4.11, "PBEsol on the mesh": -1.7}, "axial_b_MHz": {"HSE06": -0.3, "DD-PBE0": -0.24, "r²SCAN": -0.29, "PBEsol": -0.18, "PBEsol on the mesh": -0.28}, "principal_values_in_HSE06_MHz": [-6.39, -5.55, -5.45], "axis_of_b_in_HSE06": "0.44 0.79 -0.44"}, {"nucleus": "⁷³Ge", "count": 2, "place_Å": "3.46 -0.65 -3.46", "from_the_nearest_atom_with_the_most_spin_Å": 4.41, "neighbours": "4 Ge at 2.45 to 2.49 Å", "spin_on_each_atom": {"HSE06": 0.015, "DD-PBE0": 0.011, "r²SCAN": 0.013, "PBEsol": 0.009, "PBEsol on the mesh": 0.011}, "spin_in_its_sphere_in_HSE06": {"s": 0.003, "p": 0.003, "d": 0.001}, "isotropic_a_MHz": {"PBEsol": -3.65, "PBEsol on the mesh": -1.29}, "axial_b_MHz": {"HSE06": -0.21, "DD-PBE0": -0.07, "r²SCAN": -0.13, "PBEsol": 0.01, "PBEsol on the mesh": -0.16}, "principal_values_in_HSE06_MHz": [-5.9, -5.37, -5.17], "axis_of_b_in_HSE06": "-0.56 0.62 0.56"}, {"nucleus": "⁷³Ge", "count": 4, "place_Å": "2.07 3.48 0.71", "from_the_nearest_atom_with_the_most_spin_Å": 2.49, "neighbours": "4 Ge at 2.45 to 2.49 Å", "spin_on_each_atom": {"HSE06": 0.028, "DD-PBE0": 0.025, "r²SCAN": 0.026, "PBEsol": 0.021, "PBEsol on the mesh": 0.026}, "spin_in_its_sphere_in_HSE06": {"s": 0.003, "p": 0.011, "d": 0.001}, "isotropic_a_MHz": {"HSE06": -4.38, "DD-PBE0": -3.96, "r²SCAN": -4.6, "PBEsol": -3.18, "PBEsol on the mesh": -2.79}, "axial_b_MHz": {"HSE06": -0.68, "DD-PBE0": -0.48, "r²SCAN": -0.59, "PBEsol": -0.32, "PBEsol on the mesh": -0.57}, "principal_values_in_HSE06_MHz": [-5.74, -3.89, -3.5], "axis_of_b_in_HSE06": "0.56 0.61 -0.55"}], "agreement_between_methods": {"about": "Each is against HSE06. The overlap is 1 − Σ|s − s′|/Σ(|s| + |s′|) over all atoms, and is 1 where their spins are the same. The counts and the mean are over the shells above that have a principal value of 5 MHz or more in HSE06, and the mean is of the changes' sizes, in the principal value whose axis lies nearest to that of HSE06's largest.", "DD-PBE0": {"overlap_of_the_atoms'_spins": 0.87, "shells_with_the_same_sign_of_a": "8 of 8", "same_strongest_shell": false, "mean_change_in_the_largest_principal_value_percent": 20}, "r²SCAN": {"overlap_of_the_atoms'_spins": 0.94, "shells_with_the_same_sign_of_a": "8 of 8", "same_strongest_shell": false, "mean_change_in_the_largest_principal_value_percent": 5}, "PBEsol": {"overlap_of_the_atoms'_spins": 0.76, "shells_with_the_same_sign_of_a": "8 of 8", "same_strongest_shell": false, "mean_change_in_the_largest_principal_value_percent": 39}}, "host_crystal": {"space_group": "Fd-3m", "primitive_cell_Å": ["0.0000 2.8289 -2.8289", "-2.8285 -2.8288 0.0000", "0.0000 2.8289 2.8289"], "supercell_matrix": [[3, 6, 3], [3, 0, 3], [3, 0, -3]], "nearest_image_Å": 17}, "run_times": ["a rough start in PBEsol or PBEsol+U, an HSE06 relaxation, and the couplings in HSE06 and then in the three other methods, and in PBEsol on a mesh, in VASP (214 atoms): 6,658 s on 32 vCPUs (AMD EPYC).", "a rough start in PBEsol or PBEsol+U and an HSE06 relaxation of the other state, in VASP (214 atoms): 2,357 s on 32 vCPUs (Intel Xeon)."]}